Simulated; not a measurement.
{"formula": "AgIn3Sn2", "space_group": "Cmmm", "property": "orbital make-up of the electronic states", "method": {"name": "r²SCAN, with Löwdin's projections of the states", "program": "our DFT code", "known_error": "In our tests on 61 crystals, our DFT code and VASP agreed within 0.05 eV on a centre and 1 point on a share nine times in ten, but another choice of orbitals often changes a share by 10 to 60% of itself, and typically moves a centre by 0.1 eV, or by 0.3 for an early metal's d and 0.7 for a metal's p."}, "notes": ["Our DFT code projects the states on free atoms' orbitals, made orthogonal by Löwdin's method, and our own script averages over energy, so counts and shares are approximate.", "A shell's centre is the mean energy of the middle 80% of its filled states, over all its element's atoms, and its marks are the means around their 10% and 90% points. Its count includes its share of the bonds, so a formally empty shell has one too.", "Energies are from the Fermi level, and states are counted down to −12 eV, or −17 for In 5s, In 5p, Sn 5s and Sn 5p. A shell may have gaps between its marks, so its centre is a mean and needn't be a level. Weight in a distant band can pull a mark far out, and the centre too.", "Densities of states are of both spins, and are converged to about 5%, except beside narrow peaks and in dips. Those at the Fermi level are averaged over about 0.1 eV, so beside a steep edge they take in its tail.", "The rest of the states lies in shells that aren't named, such as most elements' outer s, or in no orbital, as between the atoms. Most metals' empty p shells aren't projected on, so their neighbours' counts and shares take in part of that weight.", "These states are calculated without spin–orbit coupling, which would split In 5p and Sn 5p.", "The remaining notes are on the crystal's structure and ground state.", "r²SCAN puts grey tin, the reference for Sn, about 0.1 eV per atom too far below white tin, the metal (against the real difference in Mehl et al., arXiv:2010.07168). So a metal's formation energy can be about 0.1 eV too high for each Sn atom, as our fit to measured intermetallics also finds, with a wide scatter. That changes its energy above the hull only where elemental Sn is a competing phase."], "values": {"filled_shells": {"Ag 4d": {"electrons_per_atom": 9.8, "centre_eV": -5.21, "lower_mark_eV": -6.0, "upper_mark_eV": -4.2}, "In 5s": {"electrons_per_atom": 1.4, "centre_eV": -4.47, "lower_mark_eV": -8.2, "upper_mark_eV": -1.0}, "In 5p": {"electrons_per_atom": 1.7, "centre_eV": -3.82, "lower_mark_eV": -8.8, "upper_mark_eV": -0.6}, "Sn 5s": {"electrons_per_atom": 1.6, "centre_eV": -6.68, "lower_mark_eV": -9.7, "upper_mark_eV": -1.9}, "Sn 5p": {"electrons_per_atom": 2.4, "centre_eV": -3.22, "lower_mark_eV": -7.2, "upper_mark_eV": -0.6}}, "states_at_the_fermi_level_per_eV_per_atom": 0.41, "mean_states_per_eV_per_atom_in_ranges_from_the_fermi_level": {"−1.5 to 0 eV": 0.42, "−0.3 to 0 eV": 0.41, "0 to 0.3 eV": 0.42, "0 to 1.5 eV": 0.47}, "shares_at_the_fermi_level_percent": {"In 5p": 35, "Sn 5p": 33, "In 5s": 17, "Sn 5s": 7, "Ag 4d": 2, "the rest": 7}, "states_at_the_fermi_level_per_eV_per_atom_of_its_element": {"Ag 4d": 0.058, "In 5s": 0.14, "In 5p": 0.28, "Sn 5s": 0.092, "Sn 5p": 0.4}}, "structure": {"cell": {"a": 5.319, "b": 17.003, "c": 3.36}, "sites": [["Ag", "2a", 0, 0, 0], ["In", "2c", 0.5, 0, 0.5], ["In", "4i", 0, 0.3138, 0], ["Sn", "4j", 0, 0.1406, 0.5]], "relaxed_in": "r²SCAN", "starting_structure": "a calculated one from the Alexandria database"}, "ground_state": {"method": "r²SCAN", "program": "our DFT code", "energy_above_hull_meV_per_atom": 135, "magnetic_order": "none"}, "notes_on_the_results": {"notes": ["Within 1.5 eV of the Fermi level the density of states, per eV and atom and averaged over about 0.1 eV, is highest (0.51) at +0.60 eV. Within 1.5 eV of the Fermi level it is lowest (0.39) at −0.65 eV."]}, "run_times": {"this_property": ["Our DFT code, r²SCAN single point with density of states (6 atoms, 539 k-points, 3,380-point k-mesh for the density of states): 22 s on 16 vCPUs (AMD EPYC)."]}}